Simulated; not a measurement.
{"formula": "CaYCr2O8", "space_group": "F222", "property": "effective masses", "method": {"name": "r²SCAN+U without spin–orbit coupling or phonons, as the bare bands' conductivity masses, averaged over each edge's carriers at 300 K", "program": "The DFT code and BoltzTraP2 26.3.1"}, "notes": ["A carrier's mass is the harmonic mean over directions.", "The distance to the next band is the least at one k-point, among the states within 0.1 eV of the edge.", "A density-of-states mass is that of one band with both spins which would hold as many carriers.", "The moments are held in their order, which a real crystal may have lost at 300 K. Another order, even of nearly the same energy, can halve or double a heavy mass.", "These masses can depend strongly on the U, and with the same U two codes differed by a quarter in one of our tests. Real carriers in such a crystal may hop as small polarons, which are left out.", "Coordinates of k are in the reciprocal axes of the conventional cell.", "The remaining notes are on the crystal's structure and ground state.", "r²SCAN+U can choose the wrong magnetic order, or give one to a crystal that really has none.", "With a U, an order of the d orbitals can distort a crystal far more than it really does."], "caution": "Some of these results are doubtful; see the notes after them.", "structure": {"cell": {"a": 6.251, "b": 10.078, "c": 10.126}, "sites": [["Ca", "4a", 0, 0, 0], ["Y", "4d", 0.25, 0.25, 0.75], ["Cr", "4b", 0, 0, 0.5], ["Cr", "4c", 0.25, 0.25, 0.25], ["O", "16k", 0.0854, 0.161, 0.1602], ["O", "16k", 0.1662, 0.0911, 0.596]], "relaxed_in": "r²SCAN+U (U = 1 eV on Cr)", "starting_structure": "a calculated one from the Alexandria database"}, "values": {"electron_mass_mₑ": 3.9, "electron_masses_by_direction_mₑ": {"along b": 3.1, "along a": 3.3, "along c": 6.9}, "electron_density_of_states_mass_mₑ": 2.9, "effective_density_of_conduction_states_at_300_K_per_cm3": 1.2e+20, "conduction_bottom_at": "Γ", "distance_to_the_next_conduction_band_of_its_spin_eV": 0.14, "distance_to_the_conduction_bottom_of_the_other_spin_eV": 0.17, "hole_mass_mₑ": 6.7, "hole_masses_by_direction_mₑ": {"along c": 3.8, "along a": 6.8, "along b": 28}, "hole_density_of_states_mass_mₑ": 7.3, "effective_density_of_valence_states_at_300_K_per_cm3": 4.9e+20, "valence_top_at": "near k = (0.36, 0.02, 1)", "distance_to_the_next_valence_band_of_its_spin_eV": 2.24, "distance_to_the_valence_top_of_the_other_spin_eV": 2.2}, "ground_state": {"method": "r²SCAN+U", "program": "dft", "energy_above_hull_meV_per_atom": 21, "magnetic_order": "ferromagnetic", "kind_of_order_is_decided_in_this_method": false}, "notes_on_the_results": {"notes": ["The gap of these bands, 0.11 eV, is well under HSE06's, 1.51, but HSE06 can overstate the gaps of such compounds, so either may be the nearer.", "The real crystal may be a metal, without these band edges.", "The remaining notes are on the crystal's structure and ground state.", "The crystal's structure is within 0.1 Å of space group I-4m2.", "The crystal's relaxation began in space group I-4m2 with 12 atoms in the primitive cell, and didn't keep that symmetry.", "The magnetic order is undecided, since the lowest states are too close to rank with confidence.", "In our tests on oxides of tetravalent or pentavalent Cr, so narrow a gap in r²SCAN with a U was typically a quarter of HSE06's. So it may be several times too narrow, though the only one that we could set against measurement was too wide."], "on_the_method": {"known_error": "We have no test on magnets or on bands as narrow as its electrons' and holes', whose masses depend strongly on the functional and the U, and whose real carriers often hop as small polarons."}}, "run_times": {"this_property": ["r²SCAN+U single point with band energies, 5 runs (12 atoms, 240 k-points, spin-polarised): from 16 s (bands at 54 k-points) to 54 s (bands at 280 k-points) on 16 vCPUs (AMD EPYC), summing to 2.9 min.", "r²SCAN+U single point with band energies (12 atoms, 240 k-points, bands at 1 k-point, spin-polarised): 37 s on 4 vCPUs (AMD EPYC).", "BoltzTraP2, band interpolation and Boltzmann transport (12 atoms, 6 bands, 358 irreducible k-points): 8 s on 4 vCPUs (AMD EPYC).", "Together these used 50 vCPU-minutes."]}}